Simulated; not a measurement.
{"formula": "Ta3Mo", "space_group": "Immm", "property": "Bader charges", "method": {"name": "r²SCAN, with Bader's analysis of the density", "program": "our DFT code", "known_error": "In our tests on over 100 crystals, our DFT code's and VASP's mean charges of an element differed by 0.01 e in the median, and by about 0.3 e at most, in perchlorates, where our DFT code's match a calculation with all the electrons."}, "notes": ["Sites are numbered by element in the order of the structure's list, and are given only where an element's atoms differ by 0.05 e or more.", "A Bader charge is not an oxidation state: in a salt it's usually smaller, and in an alloy it also counts how the atoms share the space.", "Our own script averages the atoms' charges, and gives any maximum of the density on a bond between two like atoms of a non-metal or metalloid to those atoms.", "Electrons between the atoms, as in an electride, count as an atom's unless the density has a maximum there.", "The values leave out spin–orbit coupling."], "values": {"mean_charges_e": {"Ta": 0.22, "Mo": -0.66}, "charges_of_unlike_sites_e": {"Ta1": 0.33, "Ta2": 0.16}, "mean_basin_volumes_Å3": {"Ta": 17.1, "Mo": 18.3}}, "structure": {"cell": {"a": 3.245, "b": 4.627, "c": 9.251}, "sites": [["Ta", "2a", 0, 0, 0], ["Ta", "4j", 0.5, 0, 0.2612], ["Mo", "2c", 0.5, 0.5, 0]], "relaxed_in": "r²SCAN", "starting_structure": "a calculated one from the Alexandria database"}, "ground_state": {"method": "r²SCAN", "program": "our DFT code", "energy_above_hull_meV_per_atom": 7, "magnetic_order": "none"}, "run_times": {"this_property": ["Our DFT code, r²SCAN single point with Bader charges (4 atoms, 3,000 k-points): 28 s on 4 vCPUs (AMD EPYC)."]}}